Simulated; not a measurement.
{"material": "Pm-3m TmTl(110) on Pmn2₁ WTe₂(001)", "family": "joints between two conductors", "design": {"substrate": "WTe2", "film": "TmTl", "fit": 1}, "method": "One abrupt interface between two stoichiometric slabs in vacuum, at 0 K, with the film strained to the substrate. Indices are on the axes of each space group's standard setting. Each crystal was relaxed beforehand in r²SCAN+rVV10 in VASP. The learned potential PET-MAD ranked its faces and endings, and with D3 chose the arrangement, and but for magnetic metals and some other magnets set the film's thinning and inner displacements and each slab's far face, which DFT holds as they are. r²SCAN+rVV10 in our DFT code (PAW, 480 eV, dipole correction) relaxed up to 6 Å on each side of the interface, and the same atoms of each slab alone, for up to three pairs of endings. The values are those of the pair with the highest work of separation less the cost of its two cuts, which is the potential's less what the bare slabs gain in DFT.", "check_against_measurements": {"summary": "The works were compared with published values for 30 pairs. The 6 pairs of solid elements, whose values rest on estimated surface energies, were 0.27 J/m² off (root mean square), but the 24 of a metal on a carbide, nitride or boride, mostly measured as liquid drops and then raised by 28% (the median by which the solid metals' calculated surface energies exceed their liquids' measured surface tensions), were 1.3 J/m² too high on average, and their differences hardly beat predicting none (1.15 against 1.26 J/m²). The work functions of 41 faces, nearly all of elements, were 0.31 eV off, and 0.11 eV too low on average. Works between other compounds, and the distance, are unchecked. About a fifth of the library was added after this comparison: most of its magnets, ordered alloys and semimetals, every crystal of over 24 atoms, and those with Pr, Nd or a noble gas.", "properties": {"work of separation": {"bar": "missed, with an error in a change of 1.18 J/m², against a bar of 0.45 and 1.44 for predicting no change", "least_change_taken_as_resolved": "1.45 J/m²"}, "contact potential": {"bar": "missed, with an error in a change of 0.41 eV, against a bar of 0.30 and 0.82 for predicting no change", "least_change_taken_as_resolved": "0.45 eV"}}}, "known_limit": "Where our DFT code holds a lanthanide's 4f shell in the core, it uses pslibrary's PAW files with an added f projector. That projector was set by agreement with VASP, so a repeat in VASP isn't wholly independent.", "warnings": ["The 4f electrons of Tm are held in the core, as for a trivalent atom, by pslibrary's PAW files with an added f projector that was set by agreement with VASP.", "Nothing tests how far the two crystals would react in time, or whether this interface could be grown. Other faces, endings or oxygen contents can give very different values."], "caution": "Some of these results are doubtful; see the notes after them.", "substrate": {"formula": "WTe2", "space_group": "Pmn2_1", "lattice_lengths_A": [3.497, 6.279, 14.387], "face": "(001)", "cells_in_the_ending": 1, "outer_planes_before_relaxing": "Te, Te at 0.6 Å, W₂ at 2.1 Å", "on_the_relaxed_bare_face": "each element's outermost atom lies at a depth of 0.0 Å for Te and 2.0 Å for W", "bare_work_function_eV": 4.65}, "film": {"formula": "TmTl", "space_group": "Pm-3m", "lattice_lengths_A": [3.707, 3.707, 3.707], "face": "(110)", "cells_in_the_ending": 1, "outer_planes_before_relaxing": "TmTl, TmTl at 2.6 Å", "on_the_relaxed_bare_face": "each element's outermost atom lies at a depth of 0.0 Å for Tl and 0.3 Å for Tm", "note": "The lattice lengths are the unstrained crystal's, and the bare levels the strained film's.", "bare_work_function_eV": 3.98}, "fit": "6 cells of TmTl(110) on 5 of WTe₂(001), with [1-11] along [010], in 109.8 Å² and 120 atoms; the film is strained by −2.2% and −3.7% in the plane and +3.2% along its normal", "values": {"work_of_separation_J_per_m2": 0.93, "shortest_distance_across_A": 3.03, "contact_potential_eV": -0.67}, "standard_errors": {}, "definitions": {"work_of_separation_J_per_m2": "The energy to part the interface into two relaxed slabs, with the film still strained.", "shortest_distance_across_A": "The shortest distance between an atom of the substrate and one of the film.", "contact_potential_eV": "The film's work function less the substrate's, on the bare faces that join."}, "search": ["the learned potential PET-MAD, with D3's dispersion, relaxed 32 placings, and has a work of separation of 1.19 J/m² for this one", "WTe₂ ends, before relaxing and in one cell of its face, in Te, Te at 0.6 Å, W₂ at 2.1 Å", "TmTl ends, before relaxing and in one cell of its face, in TmTl, TmTl at 2.6 Å", "the potential has no spin, and was given Y in place of Tm"], "other_endings": [], "bonding": "shortest distance across 3.03 Å (Tm–Te, the film's atom first); contacts within 1.17 times their covalent radii and 0.7 Å of both atoms' shortest: Tm–Te 11.8 per nm² at 3.03–3.38 Å, Tl–Te 0.9 per nm² at 3.26 Å", "structure": {"cell_A": [[0.0, 6.279, 0.0], [-17.483, 0.0, 0.0], [0.0, 0.0, 38.4]], "symbols": "Te Te W W Te Te Te Te W W Te Te Te Te W W Te Te Te Te W W Te Te Te Te W W Te Te Te Te W W Te Te Te Te W W Te Te Te Te W W Te Te Te Te W W Te Te Te Te W W Te Te Tm Tl Tm Tl Tm Tl Tm Tl Tm Tl Tm Tl Tm Tl Tm Tl Tm Tl Tm Tl Tm Tl Tm Tl Tm Tl Tm Tl Tm Tl Tm Tl Tm Tl Tm Tl Tm Tl Tm Tl Tm Tl Tm Tl Tm Tl Tm Tl Tm Tl Tm Tl Tm Tl Tm Tl Tm Tl Tm Tl", "substrate_atoms": 60, "positions_from_the_learned_potential_A": [[-12.23, 1.88, 6.53], [-13.98, 4.99, 7.13], [-13.98, 2.51, 8.5], [-12.24, 0.27, 8.71], [-12.24, 4.06, 10.07], [-13.99, 0.9, 10.69], [-14.04, 3.43, 13.75], [-12.32, 0.29, 14.32], [-12.38, 2.77, 15.74], [-14.02, 5.03, 15.93], [-14.01, 1.19, 17.31], [-12.3, 4.38, 17.94], [-8.73, 1.88, 6.53], [-10.49, 4.99, 7.13], [-10.48, 2.51, 8.5], [-8.74, 0.27, 8.71], [-8.75, 4.06, 10.07], [-10.49, 0.9, 10.69], [-10.55, 3.37, 13.81], [-8.78, 0.25, 14.35], [-8.67, 2.79, 15.68], [-10.66, 5.04, 15.9], [-10.49, 1.24, 17.22], [-8.73, 4.48, 17.74], [-5.24, 1.88, 6.53], [-6.99, 4.99, 7.13], [-6.99, 2.51, 8.5], [-5.25, 0.27, 8.71], [-5.25, 4.06, 10.07], [-6.99, 0.9, 10.69], [-7.03, 3.45, 13.65], [-5.29, 0.32, 14.22], [-5.41, 2.77, 15.69], [-6.89, 5.06, 15.82], [-7.04, 1.2, 17.27], [-5.28, 4.35, 17.9], [-1.74, 1.88, 6.53], [-3.49, 4.99, 7.13], [-3.49, 2.51, 8.5], [-1.75, 0.27, 8.71], [-1.75, 4.06, 10.07], [-3.5, 0.9, 10.69], [-3.51, 3.38, 13.81], [-1.74, 0.23, 14.39], [-1.64, 2.77, 15.7], [-3.7, 5.08, 15.87], [-3.57, 1.28, 17.19], [-1.85, 4.45, 17.77], [-15.73, 1.88, 6.53], [-17.48, 4.99, 7.13], [-17.48, 2.51, 8.5], [-15.74, 0.27, 8.71], [-15.74, 4.06, 10.07], [0.0, 0.9, 10.69], [-17.45, 3.42, 13.73], [-15.74, 0.28, 14.31], [-15.74, 2.74, 15.75], [-17.38, 5.02, 15.91], [-0.01, 1.21, 17.28], [-15.74, 4.35, 17.96], [-2.91, 2.46, 31.79], [-2.91, 5.6, 31.87], [-1.46, 4.55, 28.96], [-4.37, 3.51, 29.01], [-2.92, 2.45, 26.21], [-2.92, 5.59, 26.21], [-1.53, 4.35, 23.42], [-4.49, 3.61, 23.35], [-2.95, 2.46, 20.05], [-3.22, 5.6, 20.87], [-5.83, 4.55, 31.79], [-5.83, 1.41, 31.87], [-4.37, 0.36, 28.96], [-7.28, 5.6, 29.01], [-5.83, 4.54, 26.21], [-5.83, 1.4, 26.21], [-4.28, 0.57, 23.57], [-7.15, 5.59, 23.36], [-6.21, 4.16, 20.75], [-5.81, 1.06, 20.66], [-11.66, 2.46, 31.79], [-11.66, 5.6, 31.87], [-10.2, 4.55, 28.96], [-13.11, 3.51, 29.01], [-11.66, 2.45, 26.21], [-11.66, 5.59, 26.21], [-10.04, 4.66, 23.58], [-12.91, 3.34, 23.25], [-12.11, 1.94, 19.77], [-11.51, 5.5, 20.97], [-8.74, 0.37, 31.79], [-8.74, 3.5, 31.87], [-7.28, 2.46, 28.96], [-10.2, 1.41, 29.01], [-8.74, 0.36, 26.21], [-8.74, 3.5, 26.21], [-7.44, 2.33, 23.48], [-10.37, 1.47, 23.18], [-8.76, 0.45, 19.97], [-9.33, 3.3, 20.8], [-14.57, 4.55, 31.79], [-14.57, 1.41, 31.87], [-13.11, 0.36, 28.96], [-16.02, 5.6, 29.01], [-14.57, 4.54, 26.21], [-14.57, 1.4, 26.21], [-13.21, 0.21, 23.51], [-16.19, 5.71, 23.25], [-14.55, 4.49, 20.73], [-15.0, 1.26, 20.69], [-0.0, 0.37, 31.79], [-0.0, 3.5, 31.87], [-16.03, 2.46, 28.96], [-1.46, 1.41, 29.01], [-0.0, 0.36, 26.21], [-0.0, 3.5, 26.21], [-15.93, 2.57, 23.58], [-1.33, 1.23, 23.12], [-0.28, 6.02, 19.97], [-0.03, 2.96, 20.81]], "relaxed_positions_A": [[-12.23, 1.88, 6.53], [-13.98, 4.99, 7.13], [-13.98, 2.51, 8.5], [-12.24, 0.27, 8.71], [-12.24, 4.06, 10.07], [-13.99, 0.9, 10.69], [-14.03, 3.72, 13.78], [-12.28, 0.61, 14.3], [-12.26, 3.1, 15.7], [-13.94, 5.31, 15.96], [-13.9, 1.5, 17.33], [-12.2, 4.7, 17.9], [-8.73, 1.88, 6.53], [-10.49, 4.99, 7.13], [-10.48, 2.51, 8.5], [-8.74, 0.27, 8.71], [-8.75, 4.06, 10.07], [-10.49, 0.9, 10.69], [-10.49, 3.68, 13.71], [-8.72, 0.57, 14.31], [-8.67, 3.11, 15.65], [-10.6, 5.33, 15.84], [-10.45, 1.5, 17.22], [-8.76, 4.76, 17.75], [-5.24, 1.88, 6.53], [-6.99, 4.99, 7.13], [-6.99, 2.51, 8.5], [-5.25, 0.27, 8.71], [-5.25, 4.06, 10.07], [-6.99, 0.9, 10.69], [-6.93, 3.73, 13.7], [-5.21, 0.64, 14.32], [-5.32, 3.1, 15.79], [-6.91, 5.34, 15.88], [-7.06, 1.5, 17.29], [-5.34, 4.68, 18.01], [-1.74, 1.88, 6.53], [-3.49, 4.99, 7.13], [-3.49, 2.51, 8.5], [-1.75, 0.27, 8.71], [-1.75, 4.06, 10.07], [-3.5, 0.9, 10.69], [-3.46, 3.7, 13.88], [-1.7, 0.51, 14.52], [-1.63, 3.08, 15.8], [-3.69, 5.34, 16.0], [-3.55, 1.57, 17.3], [-1.81, 4.73, 17.89], [-15.73, 1.88, 6.53], [-17.48, 4.99, 7.13], [-17.48, 2.51, 8.5], [-15.74, 0.27, 8.71], [-15.74, 4.06, 10.07], [0.0, 0.9, 10.69], [-17.43, 3.73, 13.83], [-15.72, 0.6, 14.41], [-15.71, 3.07, 15.84], [-17.3, 5.29, 16.03], [0.05, 1.51, 17.37], [-15.59, 4.66, 18.06], [-3.04, 2.49, 31.73], [-3.04, 5.63, 31.81], [-1.59, 4.58, 28.9], [-4.5, 3.54, 28.94], [-3.05, 2.48, 26.15], [-3.05, 5.62, 26.15], [-1.6, 4.55, 23.43], [-4.45, 3.45, 23.43], [-2.95, 2.68, 20.1], [-3.09, 5.86, 20.94], [-5.96, 4.58, 31.73], [-5.96, 1.44, 31.81], [-4.5, 0.4, 28.9], [-7.41, 5.63, 28.94], [-5.96, 4.57, 26.15], [-5.96, 1.43, 26.15], [-4.52, 0.4, 23.58], [-7.53, 5.75, 23.42], [-5.96, 4.57, 20.97], [-5.79, 1.46, 20.73], [-11.78, 2.49, 31.73], [-11.78, 5.63, 31.81], [-10.33, 4.58, 28.9], [-13.24, 3.54, 28.94], [-11.79, 2.48, 26.15], [-11.79, 5.62, 26.15], [-10.37, 4.56, 23.53], [-13.22, 3.44, 23.46], [-11.95, 2.31, 19.8], [-11.58, 5.74, 20.93], [-8.87, 0.4, 31.73], [-8.87, 3.54, 31.81], [-7.41, 2.49, 28.9], [-10.33, 1.44, 28.94], [-8.87, 0.39, 26.15], [-8.87, 3.53, 26.15], [-7.47, 2.53, 23.45], [-10.32, 1.44, 23.17], [-8.74, 0.65, 20.0], [-9.09, 3.56, 20.84], [-14.7, 4.58, 31.73], [-14.7, 1.44, 31.81], [-13.24, 0.4, 28.9], [-16.15, 5.63, 28.94], [-14.7, 4.57, 26.15], [-14.7, 1.43, 26.15], [-13.21, 0.39, 23.47], [-16.22, 5.67, 23.39], [-14.66, 4.62, 20.95], [-14.84, 1.47, 20.7], [-0.13, 0.4, 31.73], [-0.13, 3.54, 31.81], [-16.16, 2.49, 28.9], [-1.58, 1.44, 28.94], [-0.13, 0.39, 26.15], [-0.13, 3.53, 26.15], [-16.19, 2.44, 23.55], [-1.6, 1.41, 23.18], [-0.17, 6.38, 20.05], [-0.05, 3.28, 20.87]], "largest_force_eV_per_A": 0.063}, "notes_on_the_results": {"warnings": ["WTe₂ has few states at its Fermi level, which its faces, strain or doping can therefore move, and it's calculated without spin–orbit coupling."]}, "run_times": ["structure search with the learned potential PET-MAD and D3 (120 atoms): 115 s on 16 vCPUs (Intel Xeon).", "r²SCAN+rVV10 relaxation of a slab in our DFT code, 3 runs (60 to 120 atoms): 290 to 3,014 s each on 16 vCPUs (Intel Xeon).", "r²SCAN+rVV10 single point of a slab in our DFT code (120 atoms): 898 s on 60 vCPUs (Intel Xeon).", "r²SCAN+rVV10 single point of a slab in our DFT code, 2 runs (60 atoms): 221 to 579 s each on 16 vCPUs (Intel Xeon)."]}